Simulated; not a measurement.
{"formula": "K2PdWS4", "space_group": "Fddd", "property": "Bader charges", "method": {"name": "r²SCAN+rVV10, with Bader's analysis of the density", "program": "our DFT code", "known_error": "In our tests on over 100 crystals, our DFT code's and VASP's mean charges of an element differed by 0.01 e in the median, and by about 0.3 e at most, in perchlorates, where our DFT code's match a calculation with all the electrons."}, "notes": ["A Bader charge is not an oxidation state: in a salt it's usually smaller, and in an alloy it also counts how the atoms share the space.", "Our own script averages the atoms' charges, and gives any maximum of the density on a bond between two like atoms of a non-metal or metalloid to those atoms.", "The values leave out spin–orbit coupling."], "caution": "The crystal's structure or ground state is in some doubt; see the notes after the results.", "structure": {"origin_choice": 2, "cell": {"a": 5.555, "b": 12.818, "c": 22.887}, "sites": [["K", "16g", 0.125, 0.125, 0.3027], ["Pd", "8a", 0.125, 0.125, 0.125], ["W", "8b", 0.125, 0.125, 0.625], ["S", "32h", 0.0981, 0.271, 0.8183]], "relaxed_in": "r²SCAN+rVV10", "starting_structure": "a calculated one from the Alexandria database"}, "values": {"mean_charges_e": {"K": 0.85, "Pd": 0.02, "W": 1.65, "S": -0.84}, "mean_basin_volumes_Å3": {"K": 22.3, "Pd": 21.0, "W": 14.9, "S": 30.8}}, "ground_state": {"method": "r²SCAN+rVV10", "program": "our DFT code", "energy_above_hull_meV_per_atom": 40, "magnetic_order": "none"}, "notes_on_the_results": {"notes": ["The remaining notes are on the crystal's structure and ground state.", "At its size, the gap in r²SCAN+rVV10 is typically 20 to 40% too narrow, by our tests, and can be under half the real one."]}, "run_times": {"this_property": ["Our DFT code, r²SCAN+rVV10 single point with Bader charges (16 atoms, 160 k-points): 23 s on 16 vCPUs (Intel Xeon)."]}}